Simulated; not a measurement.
{"formula": "BaSc3(BO3)4", "space_group": "R32", "property": "band gap", "method": {"name": "HSE06, without phonons or spin–orbit coupling", "program": "dft", "known_error": "We have no test on such magnets, and in our tests on 44 magnetic insulators of 3d metals HSE06 missed the measured gap by 0.7 eV on average."}, "notes": ["Whether the gap is direct is judged in the zone of the magnetic cell, which is twice as large as the crystal's primitive cell and folds its bands.", "The remaining notes are on the crystal's structure and ground state.", "r²SCAN can choose the wrong magnetic order, or give one to a crystal that really has none."], "values": {"band_gap_eV": 0.27, "gap_type": "indirect", "least_direct_gap_eV": 0.34}, "structure": {"cell": {"a": 9.891, "c": 8.246}, "sites": [["Ba", "3a", 0, 0, 0], ["Sc", "9d", 0.5541, 0, 0], ["B", "3b", 0, 0, 0.5], ["B", "9e", 0.4439, 0, 0.5], ["O", "9e", 0.5842, 0, 0.5], ["O", "9e", 0.8604, 0, 0.5], ["O", "18f", 0.0251, 0.2234, 0.196]], "relaxed_in": "r²SCAN", "starting_structure": "a calculated one from the Alexandria database"}, "ground_state": {"method": "r²SCAN", "program": "dft", "energy_above_hull_meV_per_atom": 48, "band_gap_eV": 0.07, "magnetic_order": "antiferromagnetic"}, "notes_on_the_results": {"notes": ["The remaining notes are on the crystal's structure and ground state.", "Each spin is spread over several atoms or lies between them. The spin density's absolute value adds up to 0.98 μB per formula unit, and the moments within atomic spheres, without their signs, to 0.59. The state that counts as parallel spins has a net moment of 0.99 μB per formula unit."]}, "run_times": {"this_property": ["HSE06 single point with band energies, 3 runs (40 atoms, 3×3×3 k-mesh, spin-polarised): from 5.0 min (bands at 6 k-points) to 14 min (bands at 14 k-points) on 16 vCPUs (Intel Xeon), summing to 27 min."]}}